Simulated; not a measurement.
{"series": "β-Hydride elimination from NEtMe in M(NMe2)3(NEtMe), in the gas", "what_changes": "the central atom, M", "about": "These values are gathered from the members' own records, and the series may have further members that aren't given here. A pair of members is compared in the methods that have both. The methods disagree on it if two put it in opposite orders, each by more than any stated margin, and it's otherwise too close to tell if one is within that margin. Signs are counted likewise. A percentage is null where the mean size is within the margin. Agreement between methods doesn't show that they're right.", "quantities": [{"quantity": "the reaction's enthalpy at 298 K, in kJ/mol", "methods_and_checks": ["Single points, in Gaussian bases, on PBE0-D3(BJ) structures, with shared vibrational and spin–orbit terms. CCSD(T) is in a triple-zeta basis, with MP2's correction to quadruple zeta. A member may never have been made. The check that follows covers only the members that are marked as within it. On 16 measured enthalpies of reductive elimination (of H2, CH4, SiH4 or a halogen, mostly from groups 13 and 14), ωB97M-V is off by a mean of 11 kJ/mol (3.7%), and passes the marks that were set beforehand."], "members": [{"member": "Zr(NMe2)3(NEtMe)", "ωB97M-V": 169.6, "PBE0-D3(BJ)": 179.7, "r²SCAN-D4": 172.9, "ωB97M(2)": 172.8, "CCSD(T)": 172.7}, {"member": "Hf(NMe2)3(NEtMe)", "ωB97M-V": 170.8, "PBE0-D3(BJ)": 178.8, "r²SCAN-D4": 172.5, "ωB97M(2)": 175.3, "CCSD(T)": 175.7}, {"member": "Si(NMe2)3(NEtMe)", "ωB97M-V": 150.0, "PBE0-D3(BJ)": 151.5, "r²SCAN-D4": 143.9, "ωB97M(2)": 146.3, "CCSD(T)": 145.4}], "agreement": {"margin": 4.0, "all methods": {"on_each_member's_sign": {"agree": 3, "disagree": 0}, "on_each_pair's_order": {"agree": 2, "disagree": 0, "too_close_to_tell": 1}}, "PBE0-D3(BJ) against ωB97M-V": {"on_each_member's_sign": {"agree": 3, "disagree": 0}, "on_each_pair's_order": {"agree": 2, "disagree": 0, "too_close_to_tell": 1}, "mean_difference": 6.53, "mean_absolute_difference_as_percent_of_the_mean_size": 4.0, "mean_absolute_difference_in_changes_between_members_as_percent_of_their_mean_size": 41.3}, "r²SCAN-D4 against ωB97M-V": {"on_each_member's_sign": {"agree": 3, "disagree": 0}, "on_each_pair's_order": {"agree": 2, "disagree": 0, "too_close_to_tell": 1}, "mean_difference": -0.367, "mean_absolute_difference_as_percent_of_the_mean_size": 2.3, "mean_absolute_difference_in_changes_between_members_as_percent_of_their_mean_size": 45.2}, "ωB97M(2) against ωB97M-V": {"on_each_member's_sign": {"agree": 3, "disagree": 0}, "on_each_pair's_order": {"agree": 2, "disagree": 0, "too_close_to_tell": 1}, "mean_difference": 1.33, "mean_absolute_difference_as_percent_of_the_mean_size": 2.3, "mean_absolute_difference_in_changes_between_members_as_percent_of_their_mean_size": 39.4}, "CCSD(T) against ωB97M-V": {"on_each_member's_sign": {"agree": 3, "disagree": 0}, "on_each_pair's_order": {"agree": 2, "disagree": 0, "too_close_to_tell": 1}, "mean_difference": 1.13, "mean_absolute_difference_as_percent_of_the_mean_size": 2.6, "mean_absolute_difference_in_changes_between_members_as_percent_of_their_mean_size": 45.7}}}, {"quantity": "the saddle point's enthalpy over the separate reactants at 298 K, in kJ/mol", "methods_and_checks": ["Single points, in Gaussian bases, on PBE0-D3(BJ) structures, with shared vibrational and spin–orbit terms. CCSD(T) is in a triple-zeta basis, with MP2's correction to quadruple zeta. A member may never have been made. The check that follows covers only the members that are marked as within it. A check on 9 measured activation energies (of β-hydride elimination from alkyls of B, Al and Ga, and of the decay of SiH4, Si2H6 and GeH4) missed its marks, as only 5 gave a saddle in PBE0. With ωB97M-V added for such saddles, 9 of the same cases give one, and ωB97M-V is off by a mean of 10 kJ/mol (6.3%), and most on Si2H6, whose saddle lies under its products. Its changes between like molecules are 83% off, and too few are clear for a verdict."], "members": [{"member": "Zr(NMe2)3(NEtMe)", "note": "In enthalpy the saddle lies below the separate products, so parting those takes more than this barrier.", "ωB97M-V": 154.5, "PBE0-D3(BJ)": 163.5, "r²SCAN-D4": 155.7, "ωB97M(2)": 157.9, "CCSD(T)": 156.5}, {"member": "Hf(NMe2)3(NEtMe)", "note": "In enthalpy the saddle lies below the separate products, so parting those takes more than this barrier.", "ωB97M-V": 157.2, "PBE0-D3(BJ)": 167.3, "r²SCAN-D4": 159.2, "ωB97M(2)": 160.9, "CCSD(T)": 163.3}, {"member": "Si(NMe2)3(NEtMe)", "ωB97M-V": 312.1, "PBE0-D3(BJ)": 301.7, "r²SCAN-D4": 288.8, "ωB97M(2)": 311.5, "CCSD(T)": 312.0}], "agreement": {"margin": 4.0, "all methods": {"on_each_member's_sign": {"agree": 3, "disagree": 0}, "on_each_pair's_order": {"agree": 2, "disagree": 0, "too_close_to_tell": 1}}, "PBE0-D3(BJ) against ωB97M-V": {"on_each_member's_sign": {"agree": 3, "disagree": 0}, "on_each_pair's_order": {"agree": 2, "disagree": 0, "too_close_to_tell": 1}, "mean_difference": 2.9, "mean_absolute_difference_as_percent_of_the_mean_size": 4.7, "mean_absolute_difference_in_changes_between_members_as_percent_of_their_mean_size": 13.0}, "r²SCAN-D4 against ωB97M-V": {"on_each_member's_sign": {"agree": 3, "disagree": 0}, "on_each_pair's_order": {"agree": 2, "disagree": 0, "too_close_to_tell": 1}, "mean_difference": -6.7, "mean_absolute_difference_as_percent_of_the_mean_size": 4.2, "mean_absolute_difference_in_changes_between_members_as_percent_of_their_mean_size": 16.1}, "ωB97M(2) against ωB97M-V": {"on_each_member's_sign": {"agree": 3, "disagree": 0}, "on_each_pair's_order": {"agree": 2, "disagree": 0, "too_close_to_tell": 1}, "mean_difference": 2.17, "mean_absolute_difference_as_percent_of_the_mean_size": 1.2, "mean_absolute_difference_in_changes_between_members_as_percent_of_their_mean_size": 2.7}, "CCSD(T) against ωB97M-V": {"on_each_member's_sign": {"agree": 3, "disagree": 0}, "on_each_pair's_order": {"agree": 2, "disagree": 0, "too_close_to_tell": 1}, "mean_difference": 2.67, "mean_absolute_difference_as_percent_of_the_mean_size": 1.3, "mean_absolute_difference_in_changes_between_members_as_percent_of_their_mean_size": 3.9}}}]}